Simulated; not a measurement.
{"property": "capture of carriers at a defect's level", "host": "monoclinic HfO₂", "formula": "HfO2", "space_group": "P2_1/c", "defect": "Ba on a site of Hf next to Mg on a site of Hf", "symbol": "Ba_Hf–Mg_Hf", "level": "(-1/-2)", "series": ["Capture at the levels of Ba_Hf–Mg_Hf in monoclinic HfO₂", "Capture at the (-1/-2) level of Ba_Hf in monoclinic HfO₂, alone and with a neighbouring defect", "Capture at the (-1/-2) level of Mg_Hf in monoclinic HfO₂, alone and with a neighbouring defect"], "method": "Every value is calculated by DFT, and not measured, in our plane-wave PAW DFT code. Each is under its method's name: the screened hybrid HSE06; DD-r²SCAN, which is r²SCAN with a share of 1/ε∞ = 0.22 of unscreened exact exchange; the middle-range hybrid HISS; or plain r²SCAN, whose gap is too narrow. The cell has 144 sites, on r²SCAN's lattice, with one mean-value k-point and smooth cutoffs centred on 510 eV (HSE06 and HISS) and 540 eV (DD-r²SCAN and r²SCAN). Each charge's start came from a search of many sites, shapes and spins in r²SCAN and HSE06, on an earlier build. HSE06 relaxed those starts. To find two states that a downhill path joins, one charge's structure is then given the other charge and relaxed. Each method relaxed both states at those spins, and followed each along the line through the minima, with closed shells kept unpolarised. Lower electronic states were searched for at both minima's structures, and not at the other points. The points take a looser SCF tolerance than the default, which moved a test's energy by under 0.2 meV. Where the carrier leaves its orbital on the defect, the difference of the two curves is extended as a straight line. Levels have Kumagai and Oba's correction (Phys. Rev. B 89, 195205), and count from that method's own band edges. The ions beyond the cell are added, as a second vibration that a point charge displaces, to the relaxation energies, Huang–Rhys factors, light, barriers and cross-sections. Cross-sections follow Alkauskas, Yan and Van de Walle (Phys. Rev. B 90, 075202), on each method's anharmonic curves. All take HSE06's electron–phonon coupling with the bands within 26 meV of the edge, uncorrected for the cell's charge, and a point charge's Sommerfeld factor at HSE06's harmonic mean mass. That analysis is by our own code. There is no spin–orbit coupling, dispersion term, vibrational entropy or narrowing of the gap by vibrations.", "lab_check": {"result": "This kind missed most of the marks that were set before it was compared with measurements. Only its levels passed. The figures are HSE06's, mostly for Si, Ge and GaN, and no gate oxide or silicon nitride was checked.", "levels": "Passed in HSE06 and DD-r²SCAN, and missed in the other two. 55 of 57 were found, and missed by 0.13 eV on average (10% of the gap), and by up to 0.67. DD-r²SCAN's missed by 0.13, HISS's by 0.18 and r²SCAN's by 0.28. Differences within a host missed by 0.14 eV, which is 90% of their mean size, though those over 0.2 eV had the right sign in 93% of pairs. The only three in oxides (Ga₂O₃ and ZnO) were all about 0.4 eV too shallow (34 to 71% of their depth). HSE06's gaps of GaN and AlN are 8% too narrow, and the other hybrids' 5 to 16% too wide. Oxides' gaps may be further off.", "relaxation_energies": "Missed. 20 were too large by 0.17 eV on average (53% of the measured mean), as an offset and not a factor, and the other hybrids' were larger still. In GaN about 0.07 eV of that comes from how the measured ones are defined. Changes within a host were good to 28%, and those over 0.1 eV had the right sign in 96% of pairs. Ten phonon energies were 37% too low, largely as they leave out the ions beyond the cell.", "light": "Missed. All 16 energies were too low, by 0.45 eV on average (17%; DD-r²SCAN's missed by 12% and HISS's by 11%) and by up to 1.3 in ZnO, though changes over 0.2 eV within a host all had the right sign. Ten widths in GaN were within 11% on average, but their order was unreliable.", "cross_sections": "Missed badly. 30 of 44 got a value. The 16 that release under three times their relaxation energy were off by a median factor of 10, and by up to 10⁵. The other 14 were off by a median factor of about 6,000, and by up to 10¹⁰ or more, nearly all too low, as were all 7 at attractive centres.", "barriers": "Missed. The cross-sections' own had a value for only 11, which missed by 0.02 eV on average, or as much as their size. Of the 16 classical barriers on the curves, 8 were under 0.1 eV, and the rest were 0.12 to 2.3 eV. So a high barrier or a small cross-section here doesn't show that the real capture is slow."}, "known_error": "A random sample, of 69 levels of 25 defects, was repeated in HSE06 in a cell about twice as large, at one k-point. In gaps over 2 eV the levels moved by 0.3% of the gap on average, the relaxation energies by 1.5% of their mean and the barriers by 5% of theirs. In narrower gaps those were 1.3%, 7% and 27%, the last mostly in a few cases. Cross-sections typically moved under twofold, but at worst by over 10⁵ (in Ge). By the later, fuller set of those repeats, about one in nine distances between the minima, and one in seven Huang–Rhys factors, moved by 10% or more. Searching 26 crossings in all coordinates changed their barriers by about 20% of their mean, and lowered 5 by over 0.1 eV. In a small cell, VASP's HSE06 repeated 172 sums of the two relaxation energies to 0.3% of their mean in the wider gaps, and to 0.5% in the narrower. In one more it ended in another electronic state, and was 55% higher. A barrier that rests on an extended curve is rough. Searching 61 defects again, with three times the random moves, found a lower state at 7 of their 183 stable charges (4%).", "definitions": "Q is the mass-weighted distance along the straight line from the higher charge's minimum (x = 0) to the lower's (x = 1). A charge's relaxation energy is its energy at the other's structure above its own minimum. Its phonon energy is from the cell's curvature along Q about that minimum, and its Huang–Rhys factor counts the phonons in its relaxation. A barrier on the curves is the least classical energy at which the two states meet, with the carrier at its band's edge. Tunnelling or a crossing off the line can make a real activation energy far lower, and a repulsive centre's field adds to it. Marcus's is (released − λ)²/4λ, for the mean relaxation energy λ, where the two are within twofold. A capture is inverted if it releases more than the final charge's relaxation energy. Light's energies are vertical ones, between the level and that band's edge. They're given where they lie in the gap and both charges keep the carrier on the defect, and don't show that it glows. A width is at half height, for a Gaussian. It takes one vibration along the line for all those in the cell, and so is narrower than they would give wherever soft and stiff ones both take part. A cross-section is for direct capture by many phonons alone, into one final structure, and is the coefficient over √(3kT/m), with the density-of-states mass. It leaves out capture through excited or hydrogen-like states, other vibrations, Auger capture and light, so a real one can be far larger. The carrier is taken to be in its band, though many oxides trap holes by themselves. A host's atom between the sites, with an empty site beside it, has sometimes just swung aside by about 1 Å, with its bonds whole. A small v is a vacancy.", "notes_with_values_in_HSE06_unless_they_name_another_method": ["In this host HSE06 traps a hole with no defect, about 0.11 eV from its band's edge. So a defect binds one only by as much as its level is deeper than that.", "Some of these results are doubtful; see the notes after them."], "band_gap_eV": {"HSE06": 5.72, "DD-r²SCAN": 6.58, "HISS": 6.58, "r²SCAN": 4.59}, "level_above_valence_band_eV": {"HSE06": 1.0, "DD-r²SCAN": 1.47, "HISS": 1.49, "r²SCAN": 0.4}, "distance_between_the_minima_u½Å": {"HSE06": 3.03, "DD-r²SCAN": 3.0, "HISS": 3.01, "r²SCAN": 2.72}, "longest_move_of_an_atom_Å": {"HSE06": 0.29, "DD-r²SCAN": 0.28, "HISS": 0.27, "r²SCAN": 0.24}, "part_of_each_relaxation_energy_from_ions_beyond_the_cell_eV": 0.28, "states": [{"charge": -1, "net_spin_μB": 1, "structure_in_HSE06": "One O lies between the sites, with 1 O at 1.45 Å, 1 Mg at 2.01 Å, 2 Hf at 2.14 to 2.74 Å and 1 Ba at 2.67 Å. One Ba lies 0.65 Å from a 7-fold site of Hf, with 10 O at 2.37 to 3.36 Å. One Mg lies 0.43 Å from a 7-fold site of Hf, with 6 O at 1.96 to 2.41 Å. A 3-fold site of O is empty, 1.21 Å from the O, 1.48 Å from the Ba and 2.40 Å from the Mg.", "relaxation_is_a_rough_one_from_an_extended_curve_in": "HSE06, DD-r²SCAN and r²SCAN", "relaxation_energy_eV": {"HSE06": 1.03, "DD-r²SCAN": 1.2, "HISS": 1.31, "r²SCAN": 0.67}, "phonon_energy_meV": {"HSE06": 29, "DD-r²SCAN": 30, "HISS": 31, "r²SCAN": 23}, "Huang_Rhys_factor": {"HSE06": 29.0, "DD-r²SCAN": 34.0, "HISS": 36.0, "r²SCAN": 20.0}}, {"charge": -2, "net_spin_μB": 0, "structure_in_HSE06": "One O lies between the sites, with 1 O at 1.44 Å, 1 Mg at 2.01 Å, 2 Hf at 2.14 to 2.73 Å and 1 Ba at 2.65 Å. One Ba lies 0.70 Å from a 7-fold site of Hf, with 9 O at 2.36 to 3.29 Å. One Mg lies 0.44 Å from a 7-fold site of Hf, with 6 O at 1.97 to 2.39 Å. A 3-fold site of O is empty, 1.24 Å from the O, 1.42 Å from the Ba and 2.41 Å from the Mg.", "relaxation_energy_eV": {"HSE06": 1.41, "DD-r²SCAN": 1.42, "HISS": 1.46, "r²SCAN": 1.11}, "phonon_energy_meV": {"HSE06": 32, "DD-r²SCAN": 33, "HISS": 34, "r²SCAN": 31}, "Huang_Rhys_factor": {"HSE06": 39.0, "DD-r²SCAN": 38.0, "HISS": 38.0, "r²SCAN": 31.0}}], "electron_capture": {"reaction": "Ba_Hf–Mg_Hf(-1) + e⁻ → Ba_Hf–Mg_Hf(-2)", "centre": "repulsive", "energy_released_eV": {"HSE06": 4.72, "DD-r²SCAN": 5.11, "HISS": 5.08, "r²SCAN": 4.18}, "Marcus's_barrier_eV": {"HSE06": 2.49, "DD-r²SCAN": "over 2.5", "HISS": 2.47, "r²SCAN": "over 2.5"}, "emitted_light_eV": {"HSE06": 3.3, "DD-r²SCAN": 3.69, "HISS": 3.62, "r²SCAN": 3.07}, "its_width_at_0_K_eV": {"HSE06": 0.6, "DD-r²SCAN": 0.58, "HISS": 0.59, "r²SCAN": 0.57}, "absorbed_light_that_frees_the_carrier_eV": {"HISS": 6.39}, "doubts_on_the_cross_section": "In HSE06 the capture releases over three times its relaxation energy, where one vibration gives far too little, and other routes usually take over. The coupling along the line is very weak, as it is where symmetry forbids it, so other vibrations, or a band just past the edge, may carry the capture.", "direct_multiphonon_cross_section_at_300_K_cm²": {"HSE06": "under 1e-24", "DD-r²SCAN": "under 1e-24", "HISS": "under 1e-24", "r²SCAN": "under 1e-24"}, "in_HSE06": {"coupling_eV_per_u½Å": 0.0025, "coupling_taken_at": "Ba_Hf–Mg_Hf(-1)", "Sommerfeld_factor_at_300_K": 0.009}}, "hole_capture": {"reaction": "Ba_Hf–Mg_Hf(-2) + h⁺ → Ba_Hf–Mg_Hf(-1)", "centre": "attractive", "energy_released_eV": {"HSE06": 1.0, "DD-r²SCAN": 1.47, "HISS": 1.49, "r²SCAN": 0.4}, "barrier_rests_on_an_extended_curve_in": "HSE06, DD-r²SCAN, HISS and r²SCAN", "barrier_on_the_curves_eV": {"HSE06": 0.0, "DD-r²SCAN": 0.02, "HISS": 0.01, "r²SCAN": 0.03}, "Marcus's_barrier_eV": {"HSE06": 0.01, "DD-r²SCAN": 0.0, "HISS": 0.0, "r²SCAN": 0.07}, "emitted_light_eV": {"HISS": 0.19}, "absorbed_light_that_frees_the_carrier_eV": {"HSE06": 2.42, "DD-r²SCAN": 2.89, "HISS": 2.96, "r²SCAN": 1.52}, "doubts_on_the_cross_section": "A value over 1.4e-14 cm² passes what s-wave scattering allows at 300 K, so it only shows that the capture is very fast.", "direct_multiphonon_cross_section_at_300_K_cm²": {"HSE06": 2.9e-12, "DD-r²SCAN": 1.7e-12, "HISS": 2.1e-12, "r²SCAN": 9.9e-13}, "its_range_among_the_hybrids_in_decades": 0.2, "in_HSE06": {"coupling_eV_per_u½Å": 0.05, "coupling_taken_at": "Ba_Hf–Mg_Hf(-1)", "Sommerfeld_factor_at_300_K": 30.0, "coefficient_at_300_K_cm³_per_s": 1.9e-05, "cross_section_cm²": {"150 K": 6.5e-12, "450 K": 1.7e-12}, "its_activation_energy_near_300_K_eV": -0.03}}, "agreement_between_methods": {"the_level_lies": {"in the gap's lower half": "HSE06, DD-r²SCAN, HISS and r²SCAN"}, "the_lower_barrier_on_the_curves_is": {"the hole's": "HSE06, DD-r²SCAN, HISS and r²SCAN"}, "the_electron's_capture_is": {"inverted": "HSE06, DD-r²SCAN, HISS and r²SCAN"}, "the_hole's_capture_is": {"not inverted": "HSE06 and r²SCAN", "inverted": "DD-r²SCAN and HISS"}, "range_of_λ_among_the_hybrids_as_percent_of_its_mean": 12}, "atoms_in_HSE06": {"orbital_that_takes_the_carrier": "By Löwdin's projections at x = 0.5 and one k-point, which can make like atoms differ, it has 55% on O9 (mostly p) and 17% on O14 (mostly p), and 6% on the half of the atoms that is furthest from the defect.", "bonds_and_near_distances_that_change_most_Å_from_-1_to_-2": ["O9–O14 2.31 → 2.66", "Hf2–O9 2.258 → 2.053", "Hf3–O9 2.077 → 1.948", "O13–Ba1 3.353 → 3.470", "Hf3–O15 2.158 → 2.258", "O12–Ba1 2.686 → 2.774", "Hf4–O14 2.187 → 2.106"], "columns": "atom | place at x = 0, in Å from the defect's middle | move to x = 1, in Å | moments at x = 0 and 1, in μB | Bader charges likewise", "nearest_atoms": ["O1 | 0.84 0.04 0.60 | 0.03 -0.01 0.01 | 0.00 0.00 | -0.77 -0.78", "Ba1 | -1.47 1.11 -0.19 | 0.02 -0.07 0.03 | 0.05 0.00 | 1.60 1.58", "Mg1 | 0.89 -1.51 -0.67 | 0.01 0.00 -0.01 | 0.00 0.00 | 1.76 1.76", "O2 | 2.11 0.02 1.30 | 0.03 0.00 0.00 | 0.00 0.00 | -0.77 -0.77", "O3 | -0.96 -2.17 -0.69 | 0.01 0.01 0.00 | 0.00 0.00 | -1.43 -1.43", "O4 | 2.04 -2.77 -1.69 | 0.00 -0.01 0.00 | 0.00 0.00 | -1.45 -1.46", "O6 | 1.62 -2.62 1.00 | 0.00 0.00 0.00 | 0.00 0.00 | -1.44 -1.44", "Hf1 | 0.48 1.08 2.43 | 0.01 0.02 -0.01 | 0.00 0.00 | 2.71 2.71", "O7 | -2.84 -0.21 -1.61 | -0.01 -0.01 -0.02 | 0.01 0.00 | -1.38 -1.39", "O8 | 2.57 0.00 -1.50 | 0.00 -0.01 0.01 | 0.00 0.00 | -1.42 -1.42", "O9 | -0.92 3.44 -0.52 | 0.09 -0.19 -0.20 | 0.65 0.00 | -0.93 -1.34", "O10 | -1.17 2.07 2.14 | 0.00 0.01 0.02 | 0.00 0.00 | -1.34 -1.34", "O11 | -3.17 -0.24 1.21 | -0.03 -0.02 0.01 | 0.01 0.00 | -1.39 -1.39", "O12 | -3.12 2.55 -1.75 | -0.05 -0.01 0.00 | 0.00 0.00 | -1.40 -1.40", "O13 | -0.42 2.10 -3.22 | 0.03 -0.01 -0.08 | 0.01 0.00 | -1.38 -1.38", "Hf2 | -1.58 3.68 -2.66 | 0.04 -0.05 0.06 | 0.00 0.00 | 2.75 2.75", "Hf3 | 1.05 4.10 -0.43 | -0.14 -0.01 -0.02 | -0.01 0.00 | 2.73 2.73", "O14 | -0.27 5.53 0.22 | 0.05 0.12 0.03 | 0.21 0.00 | -1.24 -1.36", "O15 | 2.06 5.10 1.18 | 0.00 0.00 0.02 | 0.00 0.00 | -1.41 -1.42", "Hf4 | 0.45 6.18 2.18 | 0.00 0.01 -0.01 | 0.01 0.00 | 2.76 2.75"]}, "curves_in_HSE06": {"columns": "x | Q in u½Å | the cell's energy in eV above its own minimum, of Ba_Hf–Mg_Hf(-1) | of Ba_Hf–Mg_Hf(-2). Brackets mark a point that the curve leaves out, as one charge's electrons are changing their state there or before it, and a dash one that wasn't obtained.", "points": ["-1.61 | -4.86 | 2.612 | (7.566)", "-1.19 | -3.61 | 1.409 | 5.432", "-0.79 | -2.40 | 0.608 | 3.633", "-0.40 | -1.21 | 0.151 | 2.211", "0.00 | 0.00 | 0.000 | 1.127", "0.25 | 0.76 | 0.055 | 0.633", "0.50 | 1.51 | 0.212 | 0.281", "0.75 | 2.27 | 0.440 | 0.070", "1.00 | 3.03 | (0.642) | 0.000", "1.35 | 4.10 | (0.825) | 0.139", "1.74 | 5.26 | – | 0.597", "2.13 | 6.45 | – | 1.396", "2.55 | 7.71 | – | 2.595"]}, "host_crystal": {"primitive_cell_Å": ["5.1136 0.0000 -0.0068", "0.0000 5.1816 0.0000", "-0.8647 0.0000 5.2237"], "supercell_matrix": [[-1, 2, -1], [1, 2, 1], [2, -1, -1]], "nearest_image_Å": 12.4, "means_over_directions_in_r²SCAN": {"optical_permittivity": 4.55, "static_permittivity": 17.6, "mean_longitudinal_optical_phonon_meV": 83}, "masses_of_one_band_and_valley_in_HSE06": {"electron": {"density_of_states": 1.6, "harmonic_mean": 1.3}, "hole": {"density_of_states": 3.1, "harmonic_mean": 2.7}}}, "notes_on_the_results": {"notes_with_values_in_HSE06_unless_they_name_another_method": ["This Ba_Hf–Mg_Hf(-1) lies 0.05 eV above the lowest that was found at that charge. The level between the two charges' lowest states is at 1.05 eV from the valence band's edge.", "Ba_Hf–Mg_Hf(-1) is never the lowest charge (a negative U), by at least 0.20 eV: 0 and -2 are equal at 1.25 eV from the valence band's edge.", "When the lowest Ba_Hf–Mg_Hf(-1) was given an electron, it relaxed to a state 0.44 eV above the lowest Ba_Hf–Mg_Hf(-2)."]}, "run_times": ["HSE06 relaxation and search for lower electronic states in our DFT code, 4 runs (144 atoms): 31 to 59 s each on one H100.", "HSE06 in our DFT code: both charges' relaxations, the points of both curves, and the searches for lower electronic states (144 atoms): 222 s on one H100.", "HSE06 relaxation of the perfect supercell, and band edges in the primitive cell, in our DFT code (144 atoms): 19 s on one H200.", "HSE06 electron–phonon couplings with the band edges in our DFT code (144 atoms): 134 s on one H100.", "DD-r²SCAN in our DFT code: both charges' relaxations, the points of both curves, and the searches for lower electronic states (144 atoms): 293 s on one H100.", "DD-r²SCAN relaxation of the perfect supercell, and band edges in the primitive cell, in our DFT code (144 atoms): 17 s on one H200.", "HISS in our DFT code: both charges' relaxations, the points of both curves, and the searches for lower electronic states (144 atoms): 355 s on one H100.", "HISS relaxation of the perfect supercell, and band edges in the primitive cell, in our DFT code (144 atoms): 49 s on one H200.", "r²SCAN in our DFT code: both charges' relaxations, the points of both curves, and the searches for lower electronic states (144 atoms): 1,310 s on 32 vCPUs (AMD EPYC 9755).", "r²SCAN relaxation of the perfect supercell, and band edges in the primitive cell, in our DFT code (144 atoms): 20 s on 32 vCPUs (AMD EPYC)."]}